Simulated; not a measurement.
{"step": "Mo((CH3)3CN)2(N(CH3)2)2* → Mo(CH3C(CH2)(CH3)N)((CH3)3CN)(N(CH3)2)2* + H*", "covered_by": "H*, 8 in the cell, or 4.8 a nm²", "face": "tetragonal MoSi₂(112)", "about": "Part of a network of reactions for the thermal atomic layer deposition of MoSi2 on itself. The slab was cut from the crystal at rev-vdW-DF2's lattice (a = 3.215, c = 7.867 Å), and is 8.3 Å thick, with its lowest 57% of atoms held and Si outermost. In rev-vdW-DF2 it had the lowest surface energy of 19 endings of 9 low-index faces that aren't polar, each in its smallest cell, at chemical potentials midway between those of the film's equilibria with its two neighbouring solids. In rev-vdW-DF2's tests of this slab with Cl, CO and an adatom, a finer k-mesh than the energies' moved an energy of adsorption by up to 0.02 eV (1.8%), a wider cell (where the site was the same) by 0.03 eV (2.3%), and more held layers by 0.09 eV (7.4%), where the percentages are of those energies' mean size. Its outer atoms shift off their symmetric places, in patterns that lie within 0.02 eV a cell of one another. The film is taken to be this form of the crystal, though it may grow in another, or be amorphous.", "method": "Plane-wave PAW DFT in our DFT code. rev-vdW-DF2 made the structures and vibrations, from starts that learned potentials proposed, and r²SCAN+rVV10, optB88-vdW and RPBE are single points on those structures. optB88-vdW is close kin to rev-vdW-DF2, so their agreement shows little. RPBE has no dispersion, so it binds large fragments too weakly, to the slab and to each other. A star marks what is adsorbed. Energies are electronic, with no zero-point energy unless they say so. PET-MAD ran with D3 dispersion. The slab is Mo32Si80, with its lowest 64 atoms held, in a cell of 1.65 nm² by 27.5 Å, with a dipole correction. Its k-mesh is 2×2 shifted for structures and 2×2 shifted for energies, which are extrapolated from a Gaussian smearing of 0.2 eV. Each energy had a search for lower electronic states. rev-vdW-DF2's also tested for a magnet, and the other methods have spin only where it found one. In a bond or a structure the slab's atoms are marked (s) and the layer's (l), and z is from the slab's highest atom under the layer alone. Atoms count as bonded within 1.22 times the sum of their covalent radii plus 0.1 Å, and hollows of different stacking aren't told apart. Wavenumbers are with the slab held still, so by the reduced mass the stretch of a bond to one of its atoms is too low, by up to about half where that atom is much the lighter. The layer is held still too, so the stretch of a heavy atom's bond to one of its light atoms can be several times too low. The layer's copies are spectators, and whatever the equation names is added to them. Every structure has that same count, which stay whole on the slab but are arranged anew, and its energy is taken against the layer alone, as its own search arranged it, which needn't be the lowest way. What is added can squeeze the spectators into the rest of a small cell, which can cost more than on a wide face at this coverage. Only a metal atom that is added, bare or in a complex, may bond to spectators, and not if one of its ligands is their like. Any other bond to one counts as another species, and so as another step. Whether such a layer would form, or last at a process's temperature, isn't tested here. Each reactant and product is at its lowest found, in a cell of its own with the whole layer. But Mo((CH3)3CN)2(N(CH3)2)2* was sought by landing the free molecule, so a lower form may lie behind a barrier. A path may pass through such a form, and the values still count from the given one.", "the_layer_alone_in_rev-vdW-DF2": {"copies_by_their_bonds": {"H to 1 Si": 7, "H to 1 Mo and 1 Si": 1}}, "search": "The learned potential PET-MAD began 18 scans and 40 guesses with the bonds half made, tried tops in 112 further arrangements of the spectators, and refined the lowest. A further search put DFT's top on the clean face among the spectators. Another search began from a low pose of Mo((CH3)3CN)2(N(CH3)2)2* that DFT had relaxed. DFT tried only the lowest few paths, and a lower one may exist. Moves between sites, of the spectators too, are taken to be faster than the step.", "known_errors": ["Against 15 barriers of small molecules on Ru, Rh, Ir and NiAl, derived from measurements (three are those of functionals that match molecular beams, one of them RPBE), the mean absolute error was 0.41 eV (46% of the mean size) in rev-vdW-DF2, 0.50 (55%) in r²SCAN+rVV10, 0.35 (39%) in optB88-vdW and 0.16 (18%) in RPBE. On average rev-vdW-DF2 put the 7 from the gas 0.56 eV (77%) too low, the 5 splittings on the surface 0.29 eV (31%) too low and the 3 recombinations 0.28 eV (22%) too high. In rev-vdW-DF2, 29 differences between them of over 0.2 eV (0.87 on average) were 58% off, and 86% had the right sign. So rev-vdW-DF2 missed our pass mark (0.2 eV and 25%, with differences under 50% off and 85% right in sign). RPBE met it. Trends between faces are barely tested. No measured case had a halogen, a precursor or a large ligand, or was on Mo or a silicide.", "In all 26 whole reactions that were checked against tabulated enthalpies (of metal halides, carbonyls and RuO₄), all four methods put the way from the gaseous precursor to the film too far uphill, by a mean 1.6 to 1.9 eV a molecule (47% to 57% of the mean size). Their spread doesn't show this error, and how it's shared among the steps is unknown.", "That check is of clean faces. Among spectators only two values were checked, water's binding among O on Ru and CO's barrier to burning among O on Rh (with 0.44 of a layer, against the measured 0.5), and the mean absolute error was 0.18 eV (20% of the mean size) in rev-vdW-DF2, 0.33 (37%) in r²SCAN+rVV10, 0.18 (21%) in optB88-vdW and 0.27 (30%) in RPBE. These are too few for a pass.", "A lower arrangement may exist. A fragment that is no step's reactant has seldom had such a start.", "Of 161 random states and tops on covered faces, a search twice as long from another seed found one lower by over 0.1 eV for 29 (18%), by 1.12 eV at most, and only a higher one for 25. It found one for 1 of the 2 that had none.", "In 14 random cases with no spin in the narrower cells, VASP's r²SCAN+rVV10 gave the saddles' heights over their two ends within 0.008 eV of this program's on average (1.0% of their mean size), and 0.04 eV at worst."], "outcome": "The top is a saddle that was converged on DFT's forces, with a negative curvature along its mode. DFT relaxations from its two sides gave the structures before and after it. Those could stop at 0.05 eV/Å, so either may be a shelf and no true minimum.", "top_above_the_reactants_eV": {"covered": {"rev-vdW-DF2": 1.82, "r²SCAN+rVV10": 1.91, "optB88-vdW": 1.93, "RPBE": 1.93, "range": "0.11 eV, 6% of their mean size (0.11 eV without RPBE)"}, "clean": {"rev-vdW-DF2": 1.89, "r²SCAN+rVV10": 1.89, "optB88-vdW": 2.03, "RPBE": 1.78}}, "top_above_the_free_molecule_eV": {"covered": {"rev-vdW-DF2": -1.03, "r²SCAN+rVV10": -1.34, "optB88-vdW": -1.05, "RPBE": 2.34, "range": "3.68 eV, 256% of their mean size (0.31 eV without RPBE)", "signs": "differ, but only by RPBE's"}, "clean": {"rev-vdW-DF2": -1.19, "r²SCAN+rVV10": -1.58, "optB88-vdW": -1.22, "RPBE": 1.72}}, "rise_of_the_top_from_the_clean_face_eV": {"rev-vdW-DF2": 0.15, "r²SCAN+rVV10": 0.24, "optB88-vdW": 0.16, "RPBE": 0.62, "range": "0.47 eV, 161% of their mean size (0.09 eV without RPBE)", "signs": "agree"}, "entrance": "PET-MAD pressed the molecule through the layer onto the slab and lifted it off in several ways, and DFT relaxed only the highest point of the lowest one or two, with the height of its centre held and springs that keep its bonds from stretching far, which can raise it. A point whose layer then moved by over 0.8 Å is passed over, so the easiest way in may be lower. It lay 3.0 Å from the slab, and at -0.54 eV against the free molecule in rev-vdW-DF2. So no clear barrier over the gas was seen, but the potential may hide one further in. The layer moved by up to 0.5 Å in that relaxation, so a point further in may lie higher.", "rates": {"about": "By transition-state theory, at kT/h over the highest in free energy of the top and the two sides, with no tunnelling, diffusion or count of equivalent paths. Where two fragments meet, a constant is per site, and is to be multiplied by both coverages. The adsorbate's atoms vibrate harmonically on a rigid slab, with imaginary modes and those under 50 cm⁻¹ raised to that, which understates the entropy of what is loosely bound. They leave out the layer's own vibrations and the entropy of its arrangements. The products apart have no energy here, so no rise to them is counted.", "°C": [200, 300, 400], "forward": {"rev-vdW-DF2_zero_point_change_to_the_top_eV": -0.2, "rev-vdW-DF2_prefactor_over_the_top_at_300_°C_per_s": "5.0e+12", "log10_rate_constant_per_s": {"rev-vdW-DF2": [-4.5, -1.5, 0.7], "r²SCAN+rVV10": [-5.6, -2.3, 0.0], "optB88-vdW": [-5.7, -2.5, -0.2], "RPBE": [-5.8, -2.5, -0.2], "range": [1.3, 1.0, 0.9], "range_without_RPBE": [1.2, 1.0, 0.9]}}, "from_the_gas": {"about": "Of an ideal gas that is trapped at every collision, and then either leaves or takes this step, on 15 sites a nm². It assumes a free way to where the path begins, which may be a ready hole in the layer, so the real chance may be orders of magnitude lower.", "collisions_per_site_and_s_at_10_Pa": [4500.0, 4100.0, 3700.0], "log10_chance_per_collision_if_the_way_in_is_free": {"rev-vdW-DF2": [-0.1, -1.2, -2.6], "r²SCAN+rVV10": [0.0, 0.0, -0.4], "optB88-vdW": [0.0, -1.1, -2.4], "RPBE": [-35.2, -30.9, -27.8], "range": [35.2, 30.9, 27.4], "range_without_RPBE": [0.1, 1.2, 2.2]}}}, "in_rev-vdW-DF2": {"apart": {"Mo((CH3)3CN)2(N(CH3)2)2*": "Mo to 1 Mo and 1 Si; N to 1 Si (×2)", "H*": "H to 1 Mo and 1 Si"}, "along_the_path": {"before": {"eV_against_the_top_on_the_structures_mesh": -1.82, "parting_C11–H12_Å": 1.1, "bonded": "Mo to 1 Mo and 1 Si; N to 1 Si (×2)"}, "top": {"eV_against_the_top_on_the_structures_mesh": 0.0, "parting_C11–H12_Å": 1.57, "bonded": "Mo to 1 Mo and 1 Si; C to 1 Si; H to 1 Mo and 1 Si; N to 1 Si (×2)"}, "after": {"eV_against_the_top_on_the_structures_mesh": -1.17, "parting_C11–H12_Å": 2.88, "bonded": "Mo to 1 Mo and 1 Si; C to 1 Si; H to 1 Mo and 1 Si; N to 1 Si (×2)"}}, "at_the_top": {"bonds_to_the_slab_Å": {"Mo1–Si(s)": [2.82], "Mo1–Mo(s)": [3.13], "C11–Si(s)": [2.31], "H12–Si(s)": [1.76], "H12–Mo(s)": [2.12], "N15–Si(s)": [1.76], "N43–Si(s)": [1.84]}, "own_bonds_Å": {"C2–C6": 1.54, "C6–C7": 1.54, "C6–C11": 1.54, "Mo1–N15": 1.97, "C6–N15": 1.5, "C16–C20": 1.53, "C20–C21": 1.53, "C20–C25": 1.54, "Mo1–N29": 1.74, "C20–N29": 1.45, "Mo1–N34": 1.96, "C30–N34": 1.45, "N34–C35": 1.45, "Mo1–N43": 2.44, "C39–N43": 1.48, "N43–C44": 1.48}, "bader_charge_e": -1.16, "bader_charges_e": {"Mo1": 1.84, "C2": 0.01, "C6": 0.34, "C7": 0.03, "C11": -0.29, "N15": -1.49, "C16": 0.03, "C20": 0.38, "C21": 0.02, "C25": 0.03, "N29": -0.98, "C30": 0.35, "N34": -1.03, "C35": 0.31, "C39": 0.29, "N43": -1.35, "C44": 0.29}, "work_function_eV": {"the_layer_alone": 4.91, "with_it": 3.53}, "wavenumbers_cm-1": "1327i 55 61 72 74 83 86 109 114 120 132 153 159 164 172 182 190 215 218 223 234 240 243 255 261 279 282 287 291 297 302 313 319 332 334 359 367 371 405 436 446 467 482 514 532 536 551 565 665 677 757 793 839 882 885 901 903 904 919 940 948 972 1005 1006 1009 1013 1031 1032 1046 1070 1089 1095 1111 1126 1133 1157 1166 1179 1189 1195 1196 1198 1227 1248 1331 1336 1340 1352 1371 1377 1382 1391 1396 1403 1405 1415 1419 1420 1424 1427 1428 1430 1432 1434 1439 1440 1443 1447 1450 1451 1457 1465 2866 2875 2892 2896 2916 2924 2931 2941 2942 2946 2951 2956 2966 2979 2987 3006 3009 3015 3016 3018 3022 3025 3030 3036 3037 3045 3055 3064 3074", "to_the_nearest_spectators_Å": ["H23–H(l) 2.09", "H36–H(l) 2.20", "H37–H(l) 2.20"], "structure_Å": "Mo1 0.00 0.00 1.89; C2 2.48 3.23 2.61; H3 3.30 3.68 3.19; H4 2.42 3.74 1.64; H5 1.54 3.41 3.14; C6 2.72 1.72 2.44; C7 2.78 1.11 3.85; H8 3.05 0.05 3.83; H9 3.53 1.65 4.45; H10 1.80 1.22 4.36; C11 4.06 1.44 1.73; H12 3.80 2.27 0.43; H13 4.85 2.16 1.99; H14 4.43 0.43 1.96; N15 1.61 1.11 1.65; C16 -0.88 3.10 4.01; H17 -0.70 3.57 3.04; H18 0.09 2.87 4.49; H19 -1.42 3.81 4.65; C20 -1.71 1.82 3.86; C21 -3.10 2.17 3.31; H22 -3.75 1.29 3.28; H23 -3.03 2.59 2.30; H24 -3.58 2.92 3.97; C25 -1.85 1.13 5.23; H26 -0.86 0.91 5.66; H27 -2.42 0.20 5.15; H28 -2.38 1.80 5.92; N29 -1.04 0.91 2.95; C30 0.54 -1.56 4.49; H31 0.56 -2.65 4.67; H32 -0.45 -1.17 4.76; H33 1.30 -1.11 5.17; N34 0.86 -1.26 3.11; C35 2.03 -1.99 2.64; H36 2.39 -1.57 1.69; H37 1.80 -3.06 2.47; H38 2.85 -1.94 3.39; C39 -1.38 -3.08 2.31; H40 -1.40 -3.02 3.41; H41 -2.13 -3.82 1.99; H42 -0.39 -3.42 1.98; N43 -1.70 -1.75 1.74; C44 -3.02 -1.35 2.28; H45 -3.33 -0.39 1.86; H46 -3.79 -2.11 2.04; H47 -2.95 -1.24 3.38; Mo(s) -0.25 -0.06 -1.23; Si(s) 1.54 1.27 -0.10; Si(s) 3.94 0.77 -0.47; Mo(s) 2.99 3.15 -1.33; Si(s) -1.76 -1.87 -0.10; H(l) -3.12 3.48 0.41; H(l) 3.39 -3.05 0.42; H(l) 1.51 -5.01 1.49"}}, "notes": ["The two faces' tops are bound in unlike ways, so their difference includes a change of path.", "In RPBE the reactant lies above the free molecule at this structure, so barriers and rates from that state mean little there."], "run_times": ["a search for a fragment's layers with the learned potential PET-MAD (151 atoms): 2,622 s on 16 vCPUs (AMD EPYC).", "anneals by molecular dynamics, and relaxations with a learned potential, and not DFT (120 atoms): 87 s on one shared H100.", "relaxations with a learned potential, and not DFT (120 atoms): 2 s on one shared H100.", "rev-vdW-DF2 relaxation of a slab in our DFT code, 4 runs (120 atoms): 91 to 172 s each on 16 vCPUs (AMD EPYC, Intel Xeon).", "rev-vdW-DF2 single point on a slab in our DFT code, with a search for lower electronic states, 4 runs (120 to 167 atoms): 25 to 758 s each on 16 vCPUs (AMD EPYC, Intel Xeon).", "a search for a fragment's poses with the learned potential PET-MAD (159 atoms): 3,012 s on 16 vCPUs (AMD EPYC).", "a search for a step's saddles with the learned potential PET-MAD, 4 runs (159 to 167 atoms): 2,157 to 5,730 s each on 16 vCPUs (Intel Xeon).", "a search for a fragment's poses among spectators with the learned potential PET-MAD (167 atoms): 2,871 s on 16 vCPUs (Intel Xeon).", "rev-vdW-DF2 search for a saddle and its ends in our DFT code, with the learned potential PET-MAD choosing the steps, 3 runs (167 atoms): 1,387 to 2,175 s each on 16 vCPUs (AMD EPYC, Intel Xeon).", "r²SCAN+rVV10 single point on a slab in our DFT code, with a search for lower electronic states, 2 runs (120 to 167 atoms): 76 to 121 s each on 16 vCPUs (AMD EPYC).", "optB88-vdW single point on a slab in our DFT code, with a search for lower electronic states, 2 runs (120 to 167 atoms): 56 to 132 s each on 16 vCPUs (Intel Xeon).", "RPBE single point on a slab in our DFT code, with a search for lower electronic states, 2 runs (120 to 167 atoms): 61 to 77 s each on 16 vCPUs (Intel Xeon).", "rev-vdW-DF2 force constants of an adsorbate by finite differences in our DFT code, 8 runs (167 atoms): 722 to 2,842 s each on 16 vCPUs (AMD EPYC, Intel Xeon)."]}